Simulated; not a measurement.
{"series": "Core levels after adsorption of compounds of Al on α-quartz SiO₂(10-10) with 7.6 vicinal silanols per nm²", "what_changes": "the ligands", "about": "These values are gathered from the members' own records, and the series may have further members that aren't given here. A pair of members is compared in the methods that have both. The methods disagree on it if two put it in opposite orders, each by more than any stated margin, and it's otherwise too close to tell if one is within that margin. Signs are counted likewise. A percentage is null where the mean size is within the margin. Agreement between methods doesn't show that they're right.", "quantities": [{"quantity": "Al 2p3/2 binding energy from the clean face's vacuum level, in eV", "methods_and_checks": ["Plane-wave PAW DFT in VASP 6.6.1, as the difference of total energies with and without a core hole, corrected on a surface for the hole's periodic images. Each functional takes the same structure, which r²SCAN+rVV10 in our DFT code relaxed, mostly from a learned potential's proposal. Each element's binding energies are tied to one measured line, so the functionals' agreement on their size shows little, and it's their changes between members that test them. The runs have a frozen core, and on our test molecules r²SCAN's 2p shifts of Al, Si, P and S were on average 6 to 7% larger than all-electron PySCF's, by up to 0.6 eV, and some metals' were off by as large a share or more. A small shift whose initial- and final-state parts nearly cancel can be off by a larger one. A member with unlike atoms of an element gives the sort that its note names. Unless the quantity names an element, that atom can be of another element from one member to the next, as the one that binds comes first. Outside metals each face has its own zero, its vacuum level, so a change of binding energy between faces includes that of their potentials, and spectra wouldn't show it as it stands. Members can differ in their site and coverage, and their own records have the known errors."], "members": [{"member": "AlCl3", "note": "2p3/2 of Al in AlCl3, bonded to 3 Cl, and to O of the surface; its sort is unchecked against measurements", "r²SCAN": 81.01, "HSE06": 80.98, "PBEsol": 80.74}, {"member": "AlMe2Cl", "note": "2p3/2 of Al in AlMe2Cl, bonded to 2 C and Cl, and to O of the surface; its sort is unchecked against measurements", "r²SCAN": 79.05, "HSE06": 79.0, "PBEsol": 78.91}, {"member": "AlMe3", "note": "2p3/2 of Al in AlMe3, bonded to 3 C, and to O of the surface; its sort is unchecked against measurements", "r²SCAN": 77.99, "HSE06": 77.93, "PBEsol": 77.9}], "agreement": {"margin": 0.1, "all methods": {"on_each_member's_sign": {"agree": 3, "disagree": 0}, "on_each_pair's_order": {"agree": 3, "disagree": 0}}, "HSE06 against r²SCAN": {"on_each_member's_sign": {"agree": 3, "disagree": 0}, "on_each_pair's_order": {"agree": 3, "disagree": 0}, "mean_difference": -0.0467, "mean_absolute_difference_as_percent_of_the_mean_size": 0.1, "mean_absolute_difference_in_changes_between_members_as_percent_of_their_mean_size": 1.0}, "PBEsol against r²SCAN": {"on_each_member's_sign": {"agree": 3, "disagree": 0}, "on_each_pair's_order": {"agree": 3, "disagree": 0}, "mean_difference": -0.167, "mean_absolute_difference_as_percent_of_the_mean_size": 0.2, "mean_absolute_difference_in_changes_between_members_as_percent_of_their_mean_size": 6.0}}}, {"quantity": "shift of the named atom's line from the free molecule's, in eV", "methods_and_checks": ["Plane-wave PAW DFT in VASP 6.6.1, as the difference of total energies with and without a core hole, corrected on a surface for the hole's periodic images. Each functional takes the same structure, which r²SCAN+rVV10 in our DFT code relaxed, mostly from a learned potential's proposal. Each element's binding energies are tied to one measured line, so the functionals' agreement on their size shows little, and it's their changes between members that test them. The runs have a frozen core, and on our test molecules r²SCAN's 2p shifts of Al, Si, P and S were on average 6 to 7% larger than all-electron PySCF's, by up to 0.6 eV, and some metals' were off by as large a share or more. A small shift whose initial- and final-state parts nearly cancel can be off by a larger one. A member with unlike atoms of an element gives the sort that its note names. Unless the quantity names an element, that atom can be of another element from one member to the next, as the one that binds comes first. Outside metals each face has its own zero, its vacuum level, so a change of binding energy between faces includes that of their potentials, and spectra wouldn't show it as it stands. Members can differ in their site and coverage, and their own records have the known errors."], "members": [{"member": "AlCl3", "note": "2p3/2 of Al in AlCl3, bonded to 3 Cl, and to O of the surface; counted from free AlCl3's Al bonded to 3 Cl; its sort is unchecked against measurements", "r²SCAN": -1.63, "HSE06": -1.66, "PBEsol": -1.66}, {"member": "AlMe2Cl", "note": "2p3/2 of Al in AlMe2Cl, bonded to 2 C and Cl, and to O of the surface; counted from free AlMe2Cl's Al bonded to 2 C and Cl; its sort is unchecked against measurements", "r²SCAN": -1.4, "HSE06": -1.43, "PBEsol": -1.45}, {"member": "AlMe3", "note": "2p3/2 of Al in AlMe3, bonded to 3 C, and to O of the surface; counted from free AlMe3's Al bonded to 3 C; its sort is unchecked against measurements", "r²SCAN": -1.35, "HSE06": -1.37, "PBEsol": -1.42}], "agreement": {"margin": 0.1, "all methods": {"on_each_member's_sign": {"agree": 3, "disagree": 0}, "on_each_pair's_order": {"agree": 2, "disagree": 0, "too_close_to_tell": 1}}, "HSE06 against r²SCAN": {"on_each_member's_sign": {"agree": 3, "disagree": 0}, "on_each_pair's_order": {"agree": 2, "disagree": 0, "too_close_to_tell": 1}, "mean_difference": -0.0267, "mean_absolute_difference_as_percent_of_the_mean_size": 1.8, "mean_absolute_difference_in_changes_between_members_as_percent_of_their_mean_size": 3.6}, "PBEsol against r²SCAN": {"on_each_member's_sign": {"agree": 3, "disagree": 0}, "on_each_pair's_order": {"agree": 2, "disagree": 0, "too_close_to_tell": 1}, "mean_difference": -0.05, "mean_absolute_difference_as_percent_of_the_mean_size": 3.4, "mean_absolute_difference_in_changes_between_members_as_percent_of_their_mean_size": 14.3}}}, {"quantity": "Cl 2p3/2 binding energy from the clean face's vacuum level, in eV", "methods_and_checks": ["Plane-wave PAW DFT in VASP 6.6.1, as the difference of total energies with and without a core hole, corrected on a surface for the hole's periodic images. Each functional takes the same structure, which r²SCAN+rVV10 in our DFT code relaxed, mostly from a learned potential's proposal. Each element's binding energies are tied to one measured line, so the functionals' agreement on their size shows little, and it's their changes between members that test them. The runs have a frozen core, and on our test molecules r²SCAN's 2p shifts of Al, Si, P and S were on average 6 to 7% larger than all-electron PySCF's, by up to 0.6 eV, and some metals' were off by as large a share or more. A small shift whose initial- and final-state parts nearly cancel can be off by a larger one. A member with unlike atoms of an element gives the sort that its note names. Unless the quantity names an element, that atom can be of another element from one member to the next, as the one that binds comes first. Outside metals each face has its own zero, its vacuum level, so a change of binding energy between faces includes that of their potentials, and spectra wouldn't show it as it stands. Members can differ in their site and coverage, and their own records have the known errors."], "members": [{"member": "AlCl3", "note": "2p3/2 of Cl in AlCl3, bonded to Al; the mean of 1 at 204.76 and 2 at 205.05 in r²SCAN; its sort is unchecked against measurements", "r²SCAN": 204.96, "HSE06": 204.95, "PBEsol": 204.96}, {"member": "AlMe2Cl", "note": "2p3/2 of Cl in AlMe2Cl, bonded to Al; its sort is unchecked against measurements", "r²SCAN": 204.4, "HSE06": 204.37, "PBEsol": 204.4}], "agreement": {"margin": 0.1, "all methods": {"on_each_member's_sign": {"agree": 2, "disagree": 0}, "on_each_pair's_order": {"agree": 1, "disagree": 0}}, "HSE06 against r²SCAN": {"on_each_member's_sign": {"agree": 2, "disagree": 0}, "on_each_pair's_order": {"agree": 1, "disagree": 0}, "mean_difference": -0.02, "mean_absolute_difference_as_percent_of_the_mean_size": 0.0, "mean_absolute_difference_in_changes_between_members_as_percent_of_their_mean_size": 3.6}, "PBEsol against r²SCAN": {"on_each_member's_sign": {"agree": 2, "disagree": 0}, "on_each_pair's_order": {"agree": 1, "disagree": 0}, "mean_difference": 0.0, "mean_absolute_difference_as_percent_of_the_mean_size": 0.0, "mean_absolute_difference_in_changes_between_members_as_percent_of_their_mean_size": 0.0}}}, {"quantity": "shift from the substrate's own line, of a surface atom that the species has changed, in eV", "methods_and_checks": ["Plane-wave PAW DFT in VASP 6.6.1, as the difference of total energies with and without a core hole, corrected on a surface for the hole's periodic images. Each functional takes the same structure, which r²SCAN+rVV10 in our DFT code relaxed, mostly from a learned potential's proposal. Each element's binding energies are tied to one measured line, so the functionals' agreement on their size shows little, and it's their changes between members that test them. The runs have a frozen core, and on our test molecules r²SCAN's 2p shifts of Al, Si, P and S were on average 6 to 7% larger than all-electron PySCF's, by up to 0.6 eV, and some metals' were off by as large a share or more. A small shift whose initial- and final-state parts nearly cancel can be off by a larger one. A member with unlike atoms of an element gives the sort that its note names. Unless the quantity names an element, that atom can be of another element from one member to the next, as the one that binds comes first. Outside metals each face has its own zero, its vacuum level, so a change of binding energy between faces includes that of their potentials, and spectra wouldn't show it as it stands. Members can differ in their site and coverage, and their own records have the known errors."], "members": [{"member": "AlCl3", "note": "1s of surface O bonded to H and Si, and to Al of the species; its sort is unchecked against measurements", "r²SCAN": 1.32, "HSE06": 1.34, "PBEsol": 1.26}, {"member": "AlMe2Cl", "note": "1s of surface O bonded to H and Si, and to Al of the species; its sort is unchecked against measurements", "r²SCAN": 1.0, "HSE06": 1.01, "PBEsol": 0.94}, {"member": "AlMe3", "note": "1s of surface O bonded to H and Si, and to Al of the species; its sort is unchecked against measurements", "r²SCAN": 0.78, "HSE06": 0.78, "PBEsol": 0.72}], "agreement": {"margin": 0.1, "all methods": {"on_each_member's_sign": {"agree": 3, "disagree": 0}, "on_each_pair's_order": {"agree": 3, "disagree": 0}}, "HSE06 against r²SCAN": {"on_each_member's_sign": {"agree": 3, "disagree": 0}, "on_each_pair's_order": {"agree": 3, "disagree": 0}, "mean_difference": 0.01, "mean_absolute_difference_as_percent_of_the_mean_size": 1.0, "mean_absolute_difference_in_changes_between_members_as_percent_of_their_mean_size": 3.7}, "PBEsol against r²SCAN": {"on_each_member's_sign": {"agree": 3, "disagree": 0}, "on_each_pair's_order": {"agree": 3, "disagree": 0}, "mean_difference": -0.06, "mean_absolute_difference_as_percent_of_the_mean_size": 5.8, "mean_absolute_difference_in_changes_between_members_as_percent_of_their_mean_size": 0.0}}}, {"quantity": "C 1s binding energy from the clean face's vacuum level, in eV", "methods_and_checks": ["Plane-wave PAW DFT in VASP 6.6.1, as the difference of total energies with and without a core hole, corrected on a surface for the hole's periodic images. Each functional takes the same structure, which r²SCAN+rVV10 in our DFT code relaxed, mostly from a learned potential's proposal. Each element's binding energies are tied to one measured line, so the functionals' agreement on their size shows little, and it's their changes between members that test them. The runs have a frozen core, and on our test molecules r²SCAN's 2p shifts of Al, Si, P and S were on average 6 to 7% larger than all-electron PySCF's, by up to 0.6 eV, and some metals' were off by as large a share or more. A small shift whose initial- and final-state parts nearly cancel can be off by a larger one. A member with unlike atoms of an element gives the sort that its note names. Unless the quantity names an element, that atom can be of another element from one member to the next, as the one that binds comes first. Outside metals each face has its own zero, its vacuum level, so a change of binding energy between faces includes that of their potentials, and spectra wouldn't show it as it stands. Members can differ in their site and coverage, and their own records have the known errors."], "members": [{"member": "AlMe2Cl", "note": "1s of C in AlMe2Cl, bonded to 3 H and Al; the mean of 1 at 288.61 and 1 at 288.94 in r²SCAN; its sort is unchecked against measurements", "r²SCAN": 288.78, "HSE06": 288.81, "PBEsol": 288.85}, {"member": "AlMe3", "note": "1s of C in AlMe3, bonded to 3 H and Al; the mean of 1 at 288.32 and 2 at 288.75 in r²SCAN; its sort is unchecked against measurements", "r²SCAN": 288.6, "HSE06": 288.63, "PBEsol": 288.68}], "agreement": {"margin": 0.1, "all methods": {"on_each_member's_sign": {"agree": 2, "disagree": 0}, "on_each_pair's_order": {"agree": 1, "disagree": 0}}, "HSE06 against r²SCAN": {"on_each_member's_sign": {"agree": 2, "disagree": 0}, "on_each_pair's_order": {"agree": 1, "disagree": 0}, "mean_difference": 0.03, "mean_absolute_difference_as_percent_of_the_mean_size": 0.0, "mean_absolute_difference_in_changes_between_members_as_percent_of_their_mean_size": 0.0}, "PBEsol against r²SCAN": {"on_each_member's_sign": {"agree": 2, "disagree": 0}, "on_each_pair's_order": {"agree": 1, "disagree": 0}, "mean_difference": 0.075, "mean_absolute_difference_as_percent_of_the_mean_size": 0.0, "mean_absolute_difference_in_changes_between_members_as_percent_of_their_mean_size": 5.6}}}]}